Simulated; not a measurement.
{"formula": "V2Mo7", "space_group": "P-3m1", "property": "relaxed structure and formation energy", "method": {"name": "r²SCAN", "program": "dft", "known_error": "On alloys and other crystals with few anions or none in our tests, it missed measured formation enthalpies by 0.05 eV per atom and volumes by 1.5% on average. Its competing phases and elements may have used any of our builds. Put on one zero, their energies agreed within 0.13 meV per atom in nine of ten, but about one magnetic run in fifty ended in another state."}, "notes": ["A learned potential took the relaxation's first steps, and DFT finished it. No distortion of lower symmetry was looked for, except any that an order of spins or orbitals brings, so the crystal may be unstable against one.", "The hull is built from a list of measured and predicted phases of these elements, in the same method. Most of those were relaxed by a learned potential and then loosely by DFT, which in a few left the potential's cell as it was.", "In our tests the cohesive energies of 22 transition metals missed by 0.4 eV per atom on average, and a compound carries its elements' errors in proportion.", "The states at the Fermi level are averaged over about 0.1 eV.", "A label such as Mo1 counts that element's sites, in the structure's order.", "The formation energy is relative to bcc V and bcc Mo.", "Our list of phases has no other structure of this formula, so none was compared."], "values": {"formation_energy_eV_per_atom": -0.098, "energy_above_hull_meV_per_atom": 0, "cohesive_energy_eV_per_atom": 5.52, "band_gap_eV": 0.0, "states_at_fermi_level_per_eV_per_atom": 0.51, "unenhanced_sommerfeld_coefficient_mJ_per_K2_per_mol_of_atoms": 1.2, "density_g_per_cm3": 9.47, "volume_Å3_per_atom": 15.07, "magnetic_order": "none", "dimensions_of_bonding": 3, "is_polar": false, "nearest_neighbours_Å": {"Mo–Mo": 2.68, "V–Mo": 2.69}, "neighbours": {"V": "14 Mo (7 at 2.69, 1 at 2.72 and 6 at 3.11 Å)", "Mo1": "8 Mo at 2.69 Å and 6 V at 3.11 Å", "Mo2": "11 Mo (5 at 2.69 to 2.71 and 6 at 3.11 to 3.13 Å) and 3 V at 2.69 Å", "Mo3": "10 Mo (7 at 2.68 to 2.70 and 3 at 3.13 Å) and 4 V (1 at 2.72 and 3 at 3.11 Å)", "Mo4": "10 Mo (1 at 2.68, 3 at 2.69 and 6 at 3.11 Å) and 4 V at 2.69 Å"}, "lowest_mixture_of_other_formulas": [{"formula": "VMo4", "space_group": "R-3m", "share_of_atoms": 0.833, "formation_energy_eV_per_atom": -0.089, "structure_is_by_analogy": true}, {"formula": "VMo2", "space_group": "I4/mmm", "share_of_atoms": 0.167, "formation_energy_eV_per_atom": -0.131, "structure_is_from": "Alexandria"}], "energy_above_that_mixture_meV_per_atom": -2}, "structure": {"cell": {"a": 4.399, "c": 8.095}, "sites": [["V", "2d", "1/3", "2/3", 0.2216], ["Mo", "1a", 0, 0, 0], ["Mo", "2c", 0, 0, 0.3324], ["Mo", "2d", "1/3", "2/3", 0.5574], ["Mo", "2d", "1/3", "2/3", 0.8888]], "relaxed_in": "r²SCAN", "before_relaxation": {"source": "a guess, made by putting other elements into another crystal's structure, and relaxing or resizing it with learned potentials", "space_group": "P-3m1", "cell": {"a": 4.414, "c": 8.107}, "sites": [["V", "2d", "1/3", "2/3", 0.2221], ["Mo", "1a", 0, 0, 0], ["Mo", "2c", 0, 0, 0.3319], ["Mo", "2d", "1/3", "2/3", 0.5568], ["Mo", "2d", "1/3", "2/3", 0.8887]]}}, "notes_on_the_results": {"notes": ["The relaxed crystal is itself among the listed phases, one built by analogy with a form of V₂W₄Mo₃.", "No lower state came from starting with parallel or opposed spins."]}, "run_times": {"relaxation_and_ground_state": ["The learned potential PET-OMat, first guess at the structure, which DFT may not use (9 atoms): 8 s on 4 vCPUs (Intel Xeon).", "r²SCAN single point, 7 runs (9 atoms): from 9 s (288 k-points, light settings) to 19 s (288 k-points, spin-polarised, light settings) on 4 vCPUs, summing to 1.8 min.", "r²SCAN single point, 4 runs (18 atoms, 144 k-points, spin-polarised, light settings): 10 to 20 s each on 16 vCPUs (AMD EPYC), summing to 58 s.", "r²SCAN relaxation (9 atoms, 375 k-points, 6 steps): 8 s on 16 vCPUs (AMD EPYC).", "r²SCAN single point with band energies (9 atoms, 375 k-points, bands at 208 k-points): 11 s on 16 vCPUs (AMD EPYC).", "Together these used 28 vCPU-minutes."]}}